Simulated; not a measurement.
{"series": "Capture at the levels of Ag_Zn–v_Zn in wurtzite ZnO", "what_changes": "the charge", "about": "These values are gathered from the members' own records, and the series may have further members that aren't given here. A pair of members is compared in the methods that have both. The methods disagree on it if two put it in opposite orders, each by more than any stated margin, and it's otherwise too close to tell if one is within that margin. Signs are counted likewise. A percentage is null where the mean size is within the margin. Agreement between methods doesn't show that they're right.", "quantities": [{"quantity": "the level above the valence band, in eV", "methods_and_checks": ["DFT, in supercells of 120 to 224 sites, with the screened hybrid HSE06, r²SCAN with 1/ε∞ of exact exchange (DD-r²SCAN), the middle-range hybrid HISS and plain r²SCAN. Each has its own band edges and its own curves, along the line between the two charges' minima. A small v is a vacancy. HSE06's levels passed their lab check, missing 55 measured ones, mostly in Si, Ge and GaN, by 0.13 eV on average (10% of the gap), while HISS's and r²SCAN's failed it. HSE06's differences within a host missed by 0.14 eV, nearly their own mean size, its only three in oxides were about 0.4 eV too shallow, and no gate oxide or silicon nitride was checked."], "members": [{"member": "(+1/0)", "note": "Its own record has further notes.", "DD-r²SCAN": 0.76, "HISS": 0.76}, {"member": "(0/-1)", "note": "Its own record has further notes.", "HSE06": 0.73, "DD-r²SCAN": 1.24, "HISS": 1.24, "r²SCAN": 0.14}, {"member": "(-1/-2)", "note": "Its own record has further notes.", "HSE06": 1.21, "DD-r²SCAN": 1.45, "HISS": 1.36, "r²SCAN": 0.72}, {"member": "(-2/-3)", "note": "Its own record has further notes. It's outside the gap in r²SCAN.", "HSE06": 2.36, "DD-r²SCAN": 2.73, "HISS": 2.73, "r²SCAN": 1.61}]}, {"quantity": "the mean of the two charges' relaxation energies, in eV", "methods_and_checks": ["DFT, in supercells of 120 to 224 sites, with the screened hybrid HSE06, r²SCAN with 1/ε∞ of exact exchange (DD-r²SCAN), the middle-range hybrid HISS and plain r²SCAN. Each has its own band edges and its own curves, along the line between the two charges' minima. A small v is a vacancy. These missed their lab check: 20 in HSE06, mostly in GaN, were too large by 0.17 eV on average (53% of their mean), as an offset and not a factor, though changes within a host were good to 28%."], "members": [{"member": "(+1/0)", "note": "Its own record has further notes. HSE06's and DD-r²SCAN's rest on an extended curve. In DD-r²SCAN and HISS Ag_Zn–v_Zn(0) changes its electronic state on the way to the conduction band, probably as its remaining hole hops to the carrier's atom.", "HSE06": 0.69, "DD-r²SCAN": 0.85, "HISS": 1.01}, {"member": "(0/-1)", "note": "Its own record has further notes.", "HSE06": 0.76, "DD-r²SCAN": 0.89, "HISS": 1.01, "r²SCAN": 0.23}, {"member": "(-1/-2)", "note": "Its own record has further notes.", "HSE06": 0.63, "DD-r²SCAN": 0.67, "HISS": 0.77, "r²SCAN": 0.4}, {"member": "(-2/-3)", "note": "Its own record has further notes.", "HSE06": 0.99, "DD-r²SCAN": 1.05, "HISS": 1.19, "r²SCAN": 0.71}], "agreement": {"margin": 0.03, "all methods": {"on_each_member's_sign": {"agree": 4, "disagree": 0}, "on_each_pair's_order": {"agree": 4}}, "DD-r²SCAN against HSE06": {"on_each_member's_sign": {"agree": 4, "disagree": 0}, "on_each_pair's_order": {"agree": 6, "disagree": 0}, "mean_difference": 0.0975, "mean_absolute_difference_as_percent_of_the_mean_size": 12.7, "mean_absolute_difference_in_changes_between_members_as_percent_of_their_mean_size": 37.4}, "HISS against HSE06": {"on_each_member's_sign": {"agree": 4, "disagree": 0}, "on_each_pair's_order": {"agree": 5, "disagree": 0}, "mean_difference": 0.228, "mean_absolute_difference_as_percent_of_the_mean_size": 29.6, "mean_absolute_difference_in_changes_between_members_as_percent_of_their_mean_size": 51.3}, "r²SCAN against HSE06": {"on_each_member's_sign": {"disagree": 0}, "mean_difference": -0.347, "mean_absolute_difference_as_percent_of_the_mean_size": 43.7, "mean_absolute_difference_in_changes_between_members_as_percent_of_their_mean_size": 83.3}}}, {"quantity": "the classical barrier to capturing an electron, in eV, where the level is in the gap and the curves give one under 2.5", "methods_and_checks": ["DFT, in supercells of 120 to 224 sites, with the screened hybrid HSE06, r²SCAN with 1/ε∞ of exact exchange (DD-r²SCAN), the middle-range hybrid HISS and plain r²SCAN. Each has its own band edges and its own curves, along the line between the two charges' minima. A small v is a vacancy. These missed their lab check: half of 16 in HSE06 were 0.12 to 2.3 eV where the measured activation energy is under 0.09, so a high one doesn't show that the real capture is slow."], "members": [{"member": "(+1/0)", "note": "Its own record has further notes. HSE06's is 0.6 to 1.2, by where the extension begins. HISS's rests on an extended curve. In HSE06 the range of the electron's barrier includes an extension from a point at which two orbitals seem to mix, which tends to be too high. In HISS Ag_Zn–v_Zn(0) changes its electronic state on the way to the conduction band, probably as its remaining hole hops to the carrier's atom."}, {"member": "(0/-1)", "note": "Its own record has further notes. r²SCAN's rests on an extended curve."}, {"member": "(-1/-2)", "note": "Its own record has further notes.", "r²SCAN": 0.01}, {"member": "(-2/-3)", "note": "Its own record has further notes.", "DD-r²SCAN": 0.06, "HISS": 0.05}]}, {"quantity": "the classical barrier to capturing a hole, in eV, where the level is in the gap and the curves give one under 2.5", "methods_and_checks": ["DFT, in supercells of 120 to 224 sites, with the screened hybrid HSE06, r²SCAN with 1/ε∞ of exact exchange (DD-r²SCAN), the middle-range hybrid HISS and plain r²SCAN. Each has its own band edges and its own curves, along the line between the two charges' minima. A small v is a vacancy. These missed their lab check: half of 16 in HSE06 were 0.12 to 2.3 eV where the measured activation energy is under 0.09, so a high one doesn't show that the real capture is slow."], "members": [{"member": "(+1/0)", "note": "Its own record has further notes. DD-r²SCAN's rests on an extended curve.", "HSE06": 0.08, "DD-r²SCAN": 0.0, "HISS": 0.01}, {"member": "(0/-1)", "note": "Its own record has further notes. HSE06's, DD-r²SCAN's and HISS's rest on an extended curve.", "HSE06": 0.0, "DD-r²SCAN": 0.08, "HISS": 0.03, "r²SCAN": 0.01}, {"member": "(-1/-2)", "note": "Its own record has further notes. DD-r²SCAN's and r²SCAN's rest on an extended curve."}, {"member": "(-2/-3)", "note": "Its own record has further notes. HSE06's and HISS's rest on an extended curve."}]}]}